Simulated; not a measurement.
{"formula": "EuRu4Sb12", "space_group": "Im-3", "property": "a calculation that gave no result", "of": "relaxed structure and ground state", "method": {"name": "vdW-DF3-opt2", "program": "VASP 6.6.1", "in_general": "The crystal is relaxed with density functional theory in VASP, a plane-wave PAW code, using vdW-DF3-opt2, a nonlocal van der Waals functional, with spin. DFT starts from a learned potential's guess (PET-MAD or PET-OMat) where that lies near the starting structure, and from the starting structure too where the guess goes far. A few collinear magnetic orders are tried wherever a moment survives, and the relaxation keeps the starting symmetry unless such an order lowers it. All this is at 0 K, for perfectly ordered crystals, without zero-point energy, spin–orbit coupling or a Hubbard U. VASP gives the energies, forces and stresses, and our own optimiser moves the atoms and the cell, with the stress corrected for the finite cutoff."}, "notes": ["Its times may leave out other runs that it had begun."], "structure": {"relaxed_in": null, "starting_structure": "a calculated one from the Materials Project", "before_relaxation": {"space_group": "Im-3", "cell": {"a": 9.341}, "sites": [["Eu", "2a", 0, 0, 0], ["Ru", "8c", 0.25, 0.25, 0.25], ["Sb", "24g", 0, 0.1584, 0.3419]]}}, "notes_on_the_results": {"notes": ["The electrons did not reach self-consistency."]}, "run_times": {"this_calculation": ["VASP, vdW-DF3-opt2 single point, 7 runs (spin-polarised): from 4.0 min (17 atoms, 3×3×3 k-mesh, light settings) to 2.4 h (34 atoms, 32 k-points, light settings) on 32 vCPUs, summing to 5.1 h.", "The learned potential PET-OMat, finite-difference Hessian to precondition DFT's relaxation (17 atoms): 10 s on 4 vCPUs (AMD EPYC).", "VASP, vdW-DF3-opt2 relaxation (17 atoms, 4×4×4 k-mesh, spin-polarised, 3 steps): 19 min on 32 vCPUs (AMD EPYC).", "VASP, vdW-DF3-opt2 single point with band energies, with its SCF unconverged, 2 runs (17 atoms, 108 k-points, spin-polarised): 40 to 86 min each on 32 vCPUs (AMD EPYC).", "VASP, check of an input that wasn't run, unfinished: 2 s on 32 vCPUs (AMD EPYC).", "Together these used 239 vCPU-hours."]}}